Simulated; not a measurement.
{"formula": "NaBe2GaCl6", "space_group": "C2/c", "property": "effective masses", "method": {"name": "r²SCAN without spin–orbit coupling or phonons, as the bare bands' conductivity masses, averaged over each edge's carriers at 300 K", "program": "The DFT code and BoltzTraP2 26.3.1"}, "notes": ["A carrier's mass is the harmonic mean over directions.", "The distance to the next band is the least at one k-point, among the states within 0.1 eV of the edge.", "Coordinates of k are in the reciprocal axes of the conventional cell.", "The remaining notes are on the crystal's structure and ground state.", "The gap of a halide in r²SCAN is typically 25 to 35% too narrow, by our tests."], "caution": "Some of these results are doubtful; see the notes after them.", "values": {"electron_mass_mₑ": 3.3, "electron_masses_by_direction_mₑ": {"at 20° from c": 2.0, "at 5° from [101]": 5.0, "along b": 5.3}, "electron_density_of_states_mass_mₑ": 4.4, "effective_density_of_conduction_states_at_300_K_per_cm3": 2.3e+20, "conduction_bottom_at": "near k = (0.48, 0, −0.12)", "distance_to_the_next_conduction_band_eV": 0.24, "hole_mass_mₑ": 7.9, "hole_masses_by_direction_mₑ": {"at 7° from [101]": 5.7, "at 22° from c": 8.7, "along b": 11}, "hole_density_of_states_mass_mₑ": 12, "effective_density_of_valence_states_at_300_K_per_cm3": 1e+21, "valence_top_at": "near k = (0, 0.79, 0)", "distance_to_the_next_valence_band_eV": 0.0}, "structure": {"cell": {"a": 12.505, "b": 11.507, "c": 6.54, "beta": 105.52}, "sites": [["Na", "4e", 0, 0.1045, 0.25], ["Be", "8f", 0.2136, 0.4138, 0.2533], ["Ga", "4e", 0, 0.6959, 0.25], ["Cl", "8f", 0.1213, 0.0852, 0.6653], ["Cl", "8f", 0.1509, 0.2575, 0.1694], ["Cl", "8f", 0.1485, 0.4688, 0.504]], "relaxed_in": "r²SCAN", "starting_structure": "a calculated one from the Alexandria database"}, "ground_state": {"method": "r²SCAN", "program": "dft", "energy_above_hull_meV_per_atom": 63, "magnetic_order": "none"}, "notes_on_the_results": {"on_the_method": {"known_error": "We have no test on bands as narrow as its electrons' and holes', whose masses depend strongly on the functional, and whose real carriers often hop as small polarons."}}, "run_times": {"this_property": ["r²SCAN single point with band energies, 5 runs (20 atoms, 24 k-points): from 5 s (bands at 39 k-points) to 44 s (bands at 320 k-points) on 16 vCPUs, summing to 2.4 min.", "r²SCAN single point with band energies (20 atoms, 24 k-points, bands at 2 k-points): 10 s on 4 vCPUs (Intel Xeon).", "BoltzTraP2, band interpolation and Boltzmann transport (20 atoms, 5 bands, 496 irreducible k-points): 3 s on 4 vCPUs (AMD EPYC).", "Together these used 40 vCPU-minutes."]}}